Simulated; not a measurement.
{"formula": "Ti2Pd9Sb", "space_group": "P4/mmm", "property": "electric field gradients and quadrupole couplings", "method": {"name": "r²SCAN", "program": "our DFT code", "known_error": "In our tests on 74 crystals, 83 quadrupole couplings of various elements lay typically 10% from the measured ones, and within 25% four times in five, though small ones can be far off."}, "notes": ["The gradients are for atoms at rest. Vzz is the tensor's principal value of largest size. A coupling is the size of eQVzz/h, for the isotope's tabulated quadrupole moment Q (Stone, IAEA, INDC(NDS)-0833, 2021). A site's number counts its element's sites in the structure's order.", "Spin–orbit coupling is left out, which can move the gradients at and beside Sb. In our tests it moved some heavy elements' by next to nothing, and Bi's in Bi₂Se₃ by over half."], "caution": "Some of these results are doubtful; see the notes after them.", "structure": {"cell": {"a": 3.933, "c": 11.836}, "sites": [["Ti", "2g", 0, 0, 0.3368], ["Pd", "1c", 0.5, 0.5, 0], ["Pd", "2e", 0, 0.5, 0.5], ["Pd", "2h", 0.5, 0.5, 0.3379], ["Pd", "4i", 0, 0.5, 0.1776], ["Sb", "1a", 0, 0, 0]], "relaxed_in": "r²SCAN", "starting_structure": "a calculated one from the Alexandria database"}, "values": {"sites": {"Ti": {"Vzz_1e21_V_per_m2": -0.23, "asymmetry": 0.0, "isotope": "49Ti", "quadrupole_coupling_size_MHz": 1.38, "highest_NQR_line_MHz": 0.295}, "Pd1": {"Vzz_1e21_V_per_m2": -8.29, "asymmetry": 0.0, "isotope": "105Pd", "quadrupole_coupling_size_MHz": 132, "highest_NQR_line_MHz": 39.7}, "Pd2": {"Vzz_1e21_V_per_m2": -7.84, "asymmetry": 0.19, "isotope": "105Pd", "quadrupole_coupling_size_MHz": 125, "highest_NQR_line_MHz": 37.2}, "Pd3": {"Vzz_1e21_V_per_m2": -8.48, "asymmetry": 0.0, "isotope": "105Pd", "quadrupole_coupling_size_MHz": 135, "highest_NQR_line_MHz": 40.6}, "Pd4": {"Vzz_1e21_V_per_m2": -8.91, "asymmetry": 0.26, "isotope": "105Pd", "quadrupole_coupling_size_MHz": 142, "highest_NQR_line_MHz": 42.1}, "Sb": {"Vzz_1e21_V_per_m2": 3.27, "asymmetry": 0.0, "Vzz_axis": "along c", "isotope": "121Sb", "quadrupole_coupling_size_MHz": 42.9, "highest_NQR_line_MHz": 12.9}}}, "ground_state": {"method": "r²SCAN", "program": "our DFT code", "energy_above_hull_meV_per_atom": 22, "magnetic_order": "none"}, "notes_on_the_results": {"notes": ["By Löwdin's projections, Sb's p orbital along the axis of Vzz holds 1.10 electrons, and the two across it 1.09 each on average. These counts move charge from anions to cations, so they compare only between sites with like neighbours, and to about 0.03 electron. In our tests an imbalance of under 0.2 electron followed the gradient poorly.", "The gradient at Pd1, Pd2, Pd3 and Pd4 is what is left of large parts that cancel. In our repeats of gradients over 0.3 × 10²¹ V/m² that passed our other checks, our DFT code's and VASP's sizes differed by over a quarter at 3 of 36 sites of Pd and 12 of 55 of Pt.", "At Ti, Pd1, Pd2, Pd3 and Pd4, a coarser mesh of k-points may change the gradient by up to a quarter, or by 0.04 × 10²¹ V/m² where it is small."]}, "run_times": {"this_property": ["Our DFT code, r²SCAN single point with electric field gradients (12 atoms, 1,014 k-points): 15 s on 16 vCPUs (AMD EPYC).", "Our DFT code, r²SCAN single point with electric field gradients (12 atoms, 486 k-points): 35 s on 4 vCPUs (AMD EPYC).", "Our DFT code, r²SCAN single point (12 atoms, 486 k-points): 48 s on 4 vCPUs (AMD EPYC).", "Together these used 9.5 vCPU-minutes."]}}